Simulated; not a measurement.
{"formula": "SrPd2In3", "space_group": "C2/m", "property": "orbital make-up of the electronic states", "method": {"name": "r²SCAN, with Löwdin's projections of the states", "program": "our DFT code", "known_error": "In our tests on 61 crystals, our DFT code and VASP agreed within 0.05 eV on a centre and 1 point on a share nine times in ten, but another choice of orbitals often changes a share by 10 to 60% of itself, and typically moves a centre by 0.1 eV, or by 0.3 for an early metal's d and 0.7 for a metal's p."}, "notes": ["Our DFT code projects the states on free atoms' orbitals, made orthogonal by Löwdin's method, and our own script averages over energy, so counts and shares are approximate.", "A shell's centre is the mean energy of the middle 80% of its filled states, over all its element's atoms, and its marks are the means around their 10% and 90% points. Its count includes its share of the bonds, so a formally empty shell has one too.", "Energies are from the Fermi level, and states are counted down to −12 eV, or −17 for In 5s and In 5p. A shell may have gaps between its marks, so its centre is a mean and needn't be a level. Weight in a distant band can pull a mark far out, and the centre too.", "Densities of states are of both spins, and are converged to about 5%, except beside narrow peaks and in dips. Those at the Fermi level are averaged over about 0.1 eV, so beside a steep edge they take in its tail.", "The rest of the states lies in shells that aren't named, such as most elements' outer s, or in no orbital, as between the atoms. Most metals' empty p shells aren't projected on, so their neighbours' counts and shares take in part of that weight.", "The empty d shell of Sr is projected on for the shares, and not for the counts.", "The d shell of Sr is wide enough to take in part of the neighbours' states, so its weight at the Fermi level can be too high.", "These states are calculated without spin–orbit coupling, which would split In 5p."], "structure": {"cell": {"a": 17.825, "b": 4.503, "c": 11.055, "beta": 109.16}, "sites": [["Sr", "2a", 0, 0, 0], ["Sr", "4i", 0.1592, 0, 0.7069], ["Pd", "4i", 0.2002, 0, 0.1286], ["Pd", "4i", 0.3645, 0, 0.556], ["Pd", "4i", 0.4761, 0, 0.2252], ["In", "2d", 0, 0.5, 0.5], ["In", "4i", 0.0423, 0, 0.3484], ["In", "4i", 0.218, 0, 0.3911], ["In", "4i", 0.3285, 0, 0.04], ["In", "4i", 0.3724, 0, 0.8033]], "relaxed_in": "r²SCAN", "starting_structure": "a calculated one from the Alexandria database"}, "values": {"filled_shells": {"Pd 4d": {"electrons_per_atom": 9.4, "centre_eV": -3.04, "lower_mark_eV": -4.3, "upper_mark_eV": -2.0}, "In 5s": {"electrons_per_atom": 1.2, "centre_eV": -5.64, "lower_mark_eV": -8.2, "upper_mark_eV": -1.3}, "In 5p": {"electrons_per_atom": 2.2, "centre_eV": -2.77, "lower_mark_eV": -6.6, "upper_mark_eV": -0.4}}, "states_at_the_fermi_level_per_eV_per_atom": 0.41, "mean_states_per_eV_per_atom_in_ranges_from_the_fermi_level": {"−1.5 to 0 eV": 0.46, "−0.3 to 0 eV": 0.45, "0 to 0.3 eV": 0.41, "0 to 1.5 eV": 0.38}, "shares_at_the_fermi_level_percent": {"In 5p": 55, "Sr 4d": 16, "Pd 4d": 16, "In 5s": 7, "the rest": 7}, "states_at_the_fermi_level_per_eV_per_atom_of_its_element": {"Sr 4d": 0.39, "Pd 4d": 0.19, "In 5s": 0.055, "In 5p": 0.45}}, "ground_state": {"method": "r²SCAN", "program": "our DFT code", "energy_above_hull_meV_per_atom": 37, "magnetic_order": "none"}, "notes_on_the_results": {"notes": ["Within 1.5 eV of the Fermi level the density of states, per eV and atom and averaged over about 0.1 eV, is highest (0.54) at −0.55 eV. Within 1.5 eV of the Fermi level it is lowest (0.30) at the upper end of that range."]}, "run_times": {"this_property": ["Our DFT code, r²SCAN single point with density of states, 2 runs (18 atoms, 256 k-points, 1,575-point k-mesh for the density of states): 2.4 to 5.6 min each on 16 vCPUs.", "Of these, the runs added for the analysis of the shells (methods run: r²SCAN) used 89 vCPU-minutes.", "Of these, the runs added for the analysis of the Fermi level (methods run: r²SCAN) used 38 vCPU-minutes.", "A calculation may also rest on runs that weren't added for it."]}}